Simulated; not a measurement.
{"formula": "NdOsO4", "space_group": "Pna2_1", "property": "orbital make-up of the electronic states", "method": {"name": "r²SCAN, with Löwdin's projections of the states", "program": "our DFT code", "known_error": "In our tests on 61 crystals, our DFT code and VASP agreed within 0.05 eV on a centre and 1 point on a share nine times in ten, but another choice of orbitals often changes a share by 10 to 60% of itself, and typically moves a centre by 0.1 eV, or by 0.3 for an early metal's d and 0.7 for a metal's p."}, "notes": ["Our DFT code projects the states on free atoms' orbitals, made orthogonal by Löwdin's method, and our own script averages over energy, so counts and shares are approximate.", "A shell's centre is the mean energy of the middle 80% of its filled states, over all its element's atoms, and its marks are the means around their 10% and 90% points. Its count includes its share of the bonds, so a formally empty shell has one too.", "What a shell has below the lowest energy that is counted, as in the 2s bands of N, O and F, is left out, so its count can be short.", "Energies are from the valence-band top, and states are counted down to −12 eV. A shell may have gaps between its marks, so its centre is a mean and needn't be a level. Weight in a distant band can pull a mark far out, and the centre too.", "The shares of the highest filled and the lowest empty state are means over any states that are degenerate with them. Those within 0.3 eV can differ, since a flatter band nearby can outweigh that state.", "The rest of the states lies in shells that aren't named, such as most elements' outer s, or in no orbital, as between the atoms. Most metals' empty p shells aren't projected on, so their neighbours' counts and shares take in part of that weight.", "The d shell of Nd is wide enough to take in part of the neighbours' states, so its weight in the filled states can be too high.", "These states are calculated without spin–orbit coupling, which would split Os 5d.", "The remaining notes are on the crystal's structure and ground state.", "Nd is calculated as trivalent, with its 4f electrons held in the core, so their moment and levels are left out. Its PAW file is pslibrary's, regenerated with an added f projector that was set by agreement with VASP.", "With spin–orbit coupling a gap in r²SCAN is usually too narrow, so it needn't be nearer the real one than the gap without.", "The ground state's values with spin–orbit coupling are our DFT code's without it, plus the changes that VASP finds in r²SCAN, since our DFT code can't add it with our PAW files that hold 4f electrons in the core.", "The magnetic orders were compared without spin–orbit coupling, which is strong on Os, and can change which is lowest.", "r²SCAN can choose the wrong magnetic order, or give one to a crystal that really has none."], "caution": "The crystal's structure or ground state is in some doubt; see the notes after the results.", "structure": {"cell": {"a": 14.919, "b": 7.559, "c": 5.493}, "sites": [["Nd", "4a", 0.0619, 0.123, 0], ["Nd", "4a", 0.0992, 0.6197, 0.0608], ["Os", "4a", 0.1655, 0.3732, 0.5656], ["Os", "4a", 0.1686, 0.8736, 0.5718], ["O", "4a", 0.0517, 0.3993, 0.7516], ["O", "4a", 0.0597, 0.8445, 0.7687], ["O", "4a", 0.0841, 0.8968, 0.2949], ["O", "4a", 0.1041, 0.3417, 0.2701], ["O", "4a", 0.1612, 0.1237, 0.6497], ["O", "4a", 0.1681, 0.6241, 0.479], ["O", "4a", 0.2219, 0.8268, 0.8931], ["O", "4a", 0.2266, 0.4215, 0.8762]], "relaxed_in": "r²SCAN", "starting_structure": "a measured one from the Crystallography Open Database"}, "values": {"filled_shells": {"Nd 5d": {"electrons_per_atom": 1.1, "centre_eV": -4.19, "lower_mark_eV": -6.6, "upper_mark_eV": -1.8}, "Os 5d": {"electrons_per_atom": 5.3, "centre_eV": -4.49, "lower_mark_eV": -7.5, "upper_mark_eV": -0.3}, "O 2p": {"electrons_per_atom": 4.9, "centre_eV": -3.96, "lower_mark_eV": -7.0, "upper_mark_eV": -1.7}}, "shares_within_0.3_eV_of_the_valence_band_top_percent": {"O 2p": 48, "Os 5d": 47, "Nd 5d": 2, "the rest": 3}, "shares_within_0.3_eV_of_the_conduction_band_bottom_percent": {"Os 5d": 65, "O 2p": 28, "Nd 5d": 4, "the rest": 4}, "shares_of_the_highest_filled_state_percent": {"O 2p": 50, "Os 5d": 46, "Nd 5d": 2, "the rest": 2}, "shares_of_the_lowest_empty_state_percent": {"Os 5d": 67, "O 2p": 23, "Nd 5d": 3, "the rest": 7}}, "ground_state": {"method": "r²SCAN", "program": "our DFT code", "energy_above_hull_meV_per_atom": 0, "magnetic_order_without_4f_moments": "ferrimagnetic"}, "notes_on_the_results": {"notes": ["The remaining notes are on the crystal's structure and ground state.", "The ground state's band edges weren't searched for again with spin–orbit coupling, so its gap with that may be too wide.", "Without a U, the gap in r²SCAN of a compound with moments on an open d shell can be several times too narrow."]}, "run_times": {"this_property": ["Our DFT code, r²SCAN single point with density of states (48 atoms, 60 k-points, 320-point k-mesh for the density of states, spin-polarised): 20 min on 16 vCPUs (AMD EPYC)."]}}